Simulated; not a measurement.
{"formula": "Ba2SrGa2As4", "space_group": "C2/m", "property": "band gap", "method": {"name": "HSE06, without phonons or spin–orbit coupling, but for the values that name the coupling", "program": "dft"}, "notes": ["HSE06's band edges were sought on its k-mesh, at points where the ground state's bands lie at or near their edges, and where its own levels pointed to a narrower gap. So a place that symmetry doesn't fix is usually taken from those bands, and is only rough.", "The change that spin–orbit coupling makes to the gap is from HSE06 made self-consistent with it.", "Coordinates of k are in the reciprocal axes of the conventional cell."], "structure": {"cell": {"a": 16.206, "b": 4.212, "c": 7.814, "beta": 110.04}, "sites": [["Ba", "4i", 0.1275, 0, 0.5511], ["Sr", "2a", 0, 0, 0], ["Ga", "4i", 0.3325, 0, 0.0261], ["As", "4i", 0.2122, 0, 0.1787], ["As", "4i", 0.4736, 0, 0.2663]], "relaxed_in": "r²SCAN+rVV10", "starting_structure": "a calculated one from the Alexandria database"}, "values": {"band_gap_eV": 0.43, "gap_type": "indirect", "valence_top_at": "near k = (1, 0.1, 0)", "conduction_bottom_at": "zone-boundary point k = (1, 0, 0)", "least_direct_gap_eV": 0.48, "least_direct_gap_at": "zone-boundary point k = (1, 0, 0)", "band_gap_with_spin_orbit_eV": 0.43, "least_direct_gap_with_spin_orbit_eV": 0.47}, "ground_state": {"method": "r²SCAN+rVV10", "program": "dft", "energy_above_hull_meV_per_atom": 20, "band_gap_eV": 0.16, "magnetic_order": "none"}, "notes_on_the_results": {"notes": ["At their nearest, the two edges' k-points lie 0.15 Å⁻¹ apart."], "on_the_method": {"known_error": "In our tests on 27 semiconductors to which it gave under 1 eV, HSE06 missed the measured gap by 0.2 eV on average."}}, "run_times": {"this_property": ["HSE06 single point with band energies, 4 runs (9 atoms): from 21 s (16 k-points, bands at 7 k-points) to 42 s (80 k-points, bands at 5 k-points) on 16 vCPUs (AMD EPYC), summing to 2.0 min.", "r²SCAN+SOC single point with band energies (9 atoms, 60 k-points, with a search for the band edges over many further k-points): 19 s on 16 vCPUs (AMD EPYC).", "HSE06+SOC single point with band energies, 2 runs (9 atoms, 16 k-points): 1.9 min (bands at 5 k-points) and 3.0 min (bands at 2 k-points) on 16 vCPUs (AMD EPYC).", "r²SCAN single point, 2 runs (9 atoms): 9 s (36 k-points) and 16 s (160 k-points) on 4 vCPUs (AMD EPYC).", "r²SCAN single point with band energies (9 atoms, 96 k-points, bands at 138 k-points): 13 s on 16 vCPUs (AMD EPYC).", "r²SCAN single point with band energies (9 atoms, 96 k-points, bands at 31 k-points): 15 s on 4 vCPUs (AMD EPYC).", "Together these used 2.1 vCPU-hours."]}}